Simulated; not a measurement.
{"formula": "Ta2PtTe7", "space_group": "C2/m", "property": "relaxed structure and formation energy", "method": {"name": "r²SCAN+rVV10", "program": "our DFT code", "known_error": "On layered crystals in our tests, it missed measured formation enthalpies by 0.08 eV per atom and volumes by 1.9% on average. Its competing phases and elements may have used any of our builds. Put on one zero, their energies agreed within 0.13 meV per atom in nine of ten, but about one magnetic run in fifty ended in another state."}, "notes": ["A learned potential took the relaxation's first steps, and DFT finished it. No distortion of lower symmetry was looked for, except any that an order of spins or orbitals brings, so the crystal may be unstable against one.", "The values with spin–orbit coupling rest on a further run, with no atom moved. All the others leave it out. In our tests on six compounds, our DFT code and VASP differed by 0.01 eV per atom on average in the coupling's effect on the formation energy.", "The hull is built from a list of measured and predicted phases of these elements, in the same method. Most of those were relaxed by a learned potential and then loosely by DFT, which in a few left the potential's cell as it was.", "In our tests the cohesive energies of 22 transition metals missed by 0.4 eV per atom on average, and a compound carries its elements' errors in proportion.", "The states at the Fermi level are averaged over about 0.1 eV.", "A label such as Ta1 counts that element's sites, in the structure's order.", "The formation energy is relative to fcc Pt, bcc Ta and trigonal Te.", "Our list of phases has no other structure of this formula, so none was compared."], "structure": {"cell": {"a": 15.624, "b": 3.766, "c": 20.128, "beta": 110.53}, "sites": [["Pt", "4i", 0.1897, 0, 0.2029], ["Ta", "4i", 0.2693, 0, 0.9052], ["Ta", "4i", 0.3503, 0, 0.6054], ["Te", "4i", 0.0245, 0, 0.4155], ["Te", "4i", 0.0689, 0, 0.2861], ["Te", "4i", 0.1463, 0, 0.9852], ["Te", "4i", 0.2384, 0, 0.6975], ["Te", "4i", 0.2964, 0, 0.448], ["Te", "4i", 0.3501, 0, 0.1775], ["Te", "4i", 0.4248, 0, 0.8772]], "relaxed_in": "r²SCAN+rVV10", "before_relaxation": {"source": "a guess, made by putting other elements into another crystal's structure, and relaxing or resizing it with learned potentials", "space_group": "C2/m", "cell": {"a": 16.46, "b": 3.755, "c": 20.183, "beta": 109.31}, "sites": [["Pt", "4i", 0.1865, 0, 0.2026], ["Ta", "4i", 0.275, 0, 0.9072], ["Ta", "4i", 0.3461, 0, 0.6047], ["Te", "4i", 0.036, 0, 0.4184], ["Te", "4i", 0.0749, 0, 0.2874], ["Te", "4i", 0.15, 0, 0.9842], ["Te", "4i", 0.2417, 0, 0.6989], ["Te", "4i", 0.2941, 0, 0.4479], ["Te", "4i", 0.339, 0, 0.1723], ["Te", "4i", 0.4221, 0, 0.8768]]}}, "values": {"formation_energy_eV_per_atom": -0.393, "energy_above_hull_meV_per_atom": 8, "cohesive_energy_eV_per_atom": 4.43, "band_gap_eV": 0.0, "states_at_fermi_level_per_eV_per_atom": 0.15, "unenhanced_sommerfeld_coefficient_mJ_per_K2_per_mol_of_atoms": 0.36, "density_g_per_cm3": 8.69, "volume_Å3_per_atom": 27.73, "magnetic_order": "none", "formation_energy_with_spin_orbit_eV_per_atom": -0.381, "band_gap_with_spin_orbit_eV": 0.0, "states_at_fermi_level_with_spin_orbit_per_eV_per_atom": 0.15, "dimensions_of_bonding": 2, "is_polar": false, "nearest_neighbours_Å": {"Ta–Te": 2.68, "Pt–Te": 2.69}, "neighbours": {"Pt": "6 Te at 2.69 to 2.93 Å and 2 Ta at 3.11 Å [PtTe₆ octahedron, angles 76 to 110°]", "Ta1": "6 Te at 2.68 to 2.91 Å and 2 Pt at 3.11 Å [TaTe₆ octahedron, angles 78 to 110°]", "Ta2": "8 Te at 2.82 to 2.98 Å", "Te1": "2 Ta at 2.85 Å and 1 Te at 2.92 Å", "Te2": "2 Ta at 2.82 Å, 1 Te at 2.92 Å and 1 Pt at 2.93 Å", "Te3": "3 Ta (2 at 2.85 and 1 at 2.91 Å)", "Te4": "2 Pt at 2.69 Å, 1 Ta at 2.96 Å and 2 Te at 3.36 Å", "Te5": "3 Ta (2 at 2.87 and 1 at 2.98 Å) and 2 Te at 3.36 Å", "Te6": "1 Pt at 2.73 Å and 2 Ta at 2.76 Å", "Te7": "1 Ta at 2.68 Å and 2 Pt at 2.71 Å"}, "shortest_distances_of_other_pairs_Å": {"Pt–Pt": 3.77, "Ta–Ta": 3.77}, "lowest_mixture_of_other_formulas": [{"formula": "TaPtTe5", "space_group": "Cmcm", "share_of_atoms": 0.7, "formation_energy_eV_per_atom": -0.389, "structure_is_from": "the Materials Project"}, {"formula": "TaTe2", "space_group": "C2/m", "share_of_atoms": 0.3, "formation_energy_eV_per_atom": -0.428, "structure_is_from": "the Materials Project"}], "energy_above_that_mixture_meV_per_atom": 8}, "notes_on_the_results": {"notes": ["Through its 6 Te, Pt shares edges with 2 Pt and 4 Ta. Through its 6 Te, Ta1 shares edges with 2 Pt and 4 Ta. Through its 8 Te, Ta2 shares faces with 2 Ta, and edges with 2 Pt and 2 Ta.", "The strongest bonds, judged by their lengths, form layers, and the shortest contact between those is Te–Te at 3.74 Å.", "No lower state came from starting with parallel or opposed spins.", "It has no gap, as the valence and conduction bands overlap, by at least 0.34 eV.", "With spin–orbit coupling it has no gap, as the valence and conduction bands overlap by at least 0.27 eV. Without it there is none, as they overlap by at least 0.34 eV. The two overlaps come from different k-points, so a change in them needn't all be the coupling's."]}, "run_times": {"relaxation_and_ground_state": ["The learned potential PET-MAD, first guess at the structure, which DFT may not use (20 atoms): 16 s on 4 vCPUs (Intel Xeon).", "Our DFT code, r²SCAN+rVV10 single point, 12 runs: from 8 s (20 atoms, 80 k-points, light settings) to 71 s (40 atoms, 40 k-points, spin-polarised, light settings) on 16 vCPUs, summing to 7.0 min.", "Our DFT code, r²SCAN+rVV10 relaxation, 2 runs (20 atoms): 71 s (80 k-points, 10 steps) and 97 s (225 k-points, 6 steps) on 16 vCPUs (Intel Xeon).", "Our DFT code, r²SCAN+rVV10 single point with band energies, 3 runs (20 atoms, 96 k-points): from 12 s (bands at 16 k-points) to 69 s (bands at 155 k-points) on 16 vCPUs, summing to 95 s.", "Our DFT code, r²SCAN+rVV10 single point with density of states (20 atoms, 48 k-points, 384-point k-mesh for the density of states): 21 s on 16 vCPUs (AMD EPYC).", "Our DFT code, r²SCAN+rVV10+SOC single point with density of states (20 atoms, 48 k-points, 384-point k-mesh for the density of states): 1.8 min on 16 vCPUs (Intel Xeon).", "Our DFT code, r²SCAN+rVV10+SOC single point with band energies (20 atoms, 48 k-points, bands at 12 k-points): 29 s on 16 vCPUs (AMD EPYC).", "Together these used 3.8 vCPU-hours."]}}